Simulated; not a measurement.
{"formula": "CaCr2HfO6", "space_group": "R3", "property": "magnetic ordering temperature, exchange couplings and magnons", "method": {"name": "r²SCAN+U (U = 1 eV on Cr) fit to collinear orders' energies, with a classical Monte Carlo", "program": "The DFT code and UppASD 6.0.2", "known_error": "On oxides and fluorides with a U it was mostly too low, and came within a quarter of the measured ordering temperature for 7 of 9 in our first test but only 1 of 11 in a second, where it gave 0.1 to 2 times the measured one, and it was far too high for a ferromagnetic iodide."}, "notes": ["The couplings are from the energies of collinear orders, with the relaxed crystal held. 17 runs were made, in cells of up to 20 atoms. The k-meshes have 48 to 98 points.", "The magnons are from linear spin-wave theory without anisotropy.", "The Curie–Weiss temperature is much rougher than an ordering temperature, and can have the wrong sign where couplings compete.", "A coupling's neighbours are the number of such pairs that an atom of its first site has, on average.", "With the same couplings, quantum spins S would have mean-field and Curie–Weiss temperatures (S + 1)/S times as large as these classical ones.", "With a U the couplings and magnons may still be too strong. Classical spins order too low, which can hide that in the temperature.", "An element's sites are numbered as they come in the structure.", "The values leave out spin–orbit coupling.", "The remaining notes are on the crystal's structure and ground state.", "In our tests on oxides, the gap in r²SCAN with a U missed measured ones by 0.5 eV on average, and was about as often too wide as too narrow.", "r²SCAN+U can choose the wrong magnetic order, or give one to a crystal that really has none."], "structure": {"cell": {"a": 5.291, "c": 13.713}, "sites": [["Ca", "3a", 0, 0, 0], ["Cr", "3a", 0, 0, 0.2236], ["Cr", "3a", 0, 0, 0.7259], ["Hf", "3a", 0, 0, 0.5165], ["O", "9b", 0.0395, 0.3412, 0.8017], ["O", "9b", 0.0905, 0.7349, 0.2955]], "relaxed_in": "r²SCAN+U (U = 1 eV on Cr)", "starting_structure": "a calculated one from the Alexandria database"}, "values": {"neel_temperature_K": 65, "mean_field_temperature_K": 92, "curie_weiss_temperature_K": -34, "model_keeps_the_order": true, "magnon_bandwidth_meV": 17, "fastest_magnon_speed_km_per_s": 4.3, "mean_spins_with_what_they_induce_μB": {"Cr1": 3.0, "Cr2": 3.0}, "chief_couplings": [{"pair": "Cr1–Cr2", "distance_Å": 3.8, "neighbours": 3, "spins": "parallel", "J_meV": 2.19}, {"pair": "Cr1–Cr2", "distance_Å": 3.83, "neighbours": 3, "spins": "opposed", "J_meV": -5.27}, {"pair": "Cr1–Cr2", "distance_Å": 6.51, "neighbours": 3, "spins": "parallel", "J_meV": 0.02}, {"pair": "Cr1–Cr1", "distance_Å": 5.29, "neighbours": 6, "spins": "parallel", "J_meV": 0.19}, {"pair": "Cr1–Cr1", "distance_Å": 7.63, "neighbours": 6, "spins": "opposed", "J_meV": 0.08}, {"pair": "Cr2–Cr2", "distance_Å": 5.29, "neighbours": 6, "spins": "parallel", "J_meV": 0.08}, {"pair": "Cr2–Cr2", "distance_Å": 5.5, "neighbours": 6, "spins": "opposed", "J_meV": -0.3}, {"pair": "Cr2–Cr2", "distance_Å": 7.63, "neighbours": 6, "spins": "opposed", "J_meV": 0.09}]}, "ground_state": {"method": "r²SCAN+U", "program": "dft", "energy_above_hull_meV_per_atom": 69, "magnetic_order": "antiferromagnetic"}, "notes_on_the_results": {"notes": ["They are fitted to E = −Σ J e·e over pairs of unit vectors, so a positive J favours parallel spins. There are 10 couplings, out to 7.6 Å, which take in those of longer bonds. Of the couplings, 2 are too small to tell from none, and taken as none. The fit has no separate term for 2 bonds within that reach, the shortest at 6.83 Å, so their couplings are either missing or taken in by others. The fit misses the energies by 0.03 meV per spin, where those energies span 22 meV per spin.", "All of one atom's couplings add up to: Cr1 +23.1, Cr2 +24.2 meV. In such a sum each counts as positive where it favours this order. In the model, parallel spins lie 16 meV per spin above this order, with the structure held.", "In the model this order is stable against every small turn, so no spiral, canting or other order lies lower."]}, "run_times": {"this_property": ["r²SCAN+U single point, 7 runs (spin-polarised): from 12 s (10 atoms, 98 k-points) to 25 s (20 atoms, 49 k-points) on 4 vCPUs (AMD EPYC), summing to 2.2 min.", "r²SCAN+U single point, 10 runs (20 atoms, spin-polarised): from 15 s (48 k-points) to 21 s (60 k-points) on 16 vCPUs (AMD EPYC), summing to 3.0 min.", "UppASD, classical Heisenberg Monte Carlo temperature scan with the model's ground state and spin waves (4 spins and 48 couplings per cell, supercells of some thousands of spins): 21 s on 16 vCPUs (AMD EPYC).", "Together these used 63 vCPU-minutes."]}}